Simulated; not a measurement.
{"film": "amorphous In–Ga–Zn oxide (In:Ga:Zn = 4:2:3)", "defect": "an oxygen vacancy", "method": "Plane-wave PAW DFT in VASP 6.6.1, with the potentials In_d, Ga_d_GW, Zn, O and H, at 450 eV, in a periodic amorphous cell of about 72 metal atoms, made self-consistent at the one k-point (¼, ¼, ¼). Each run begins with a rough one in PBEsol, which in a charged cell gives a BRMIX warning, as it starts from neutral atoms. Every run is a single point at a structure that r²SCAN relaxed in our DFT code, in a cell that a learned potential had quenched. A defect's structure is a minimum from a search about one site. It needn't be the lowest there, nor its charge the stable one. The cell has one defect for about 100 O, and a uniform background cancels any charge. Its O are matched to the perfect film's by the least movement, which also names any vacant site, and a distance from the defect is from the nearest of that site and its H. The O K edge is the absorption of X-rays by one O's 1s electron, in the dipole approximation, as the mean of three polarisations. The cell is made self-consistent, without spin, with a whole 1s electron or half of one taken from that O and from the cell, in the meta-GGA r²SCAN or LAK. With that density held, the empty levels are found at four special k-points. A line's energy is its level, plus the cost in total energy of the whole hole in the same functional, plus one constant for each method, which puts crystalline ZnO's highest peak at 537.6 eV, the median of seven published spectra, which span 1.1 eV. Lines are Gaussians, 1 eV wide at half height, and there are no vibrations or excitations of a second electron. Everything is for 528 to 548 eV. The edge is where the cross-section first reaches 0.25 Mb, the mean energy is weighted by it, and a peak is a maximum that stands out by 3% of the highest. An initial-state shift is the depth of r²SCAN's 1s level with no hole, less the mean in the perfect cell. For that, the levels of the half of the atoms that lie furthest from the defect are aligned with the perfect cell's. The O is the hydroxyl's, or at a vacancy the one within 4 Å whose level the vacancy changes most, up or down. It's compared with the O at the same site of the perfect film. A film's spectrum would be the mean over all its O. In, Ga and Zn count as bonded to O within 2.65, 2.35 and 2.5 Å, and to H within 2.45, 2.2 and 2.25, and H to O within 1.3.", "film's_making": "The film is modelled by 6 cubic, periodic and stoichiometric cells of 168 atoms, with no surface and no hydrogen of their own. A learned potential cooled each from a melt, at 10 K/ps from 1,900 to 700 K, at no pressure. 2 more of this film's cells were dropped for beginning to crystallise. r²SCAN relaxed the cells to zero pressure, though a cube keeps a shear stress of about 1 GPa, and aged them: it put a vacancy (neutral, and +2) or a proton at each O, or a hydride beside each metal atom, relaxed, undid that and relaxed again, and kept any form that was over 0.04 eV lower with no O–O or metal–metal bond. A wider search can still find lower ones. A sputtered or ALD film isn't made so, and its structure may differ.", "known_errors": "At three sites in r²SCAN with a whole hole, a 3×3×3 mesh in place of the four k-points changed the cross-section by 1% on average, and moved the edge and peaks by at most 0.1 eV, though a faint peak can come or go. No larger cell was tried, and no second code has repeated a spectrum.", "lab_check": "Six measured peaks of crystalline β-Ga₂O₃, In₂O₃ and Mg(OH)₂ were compared with our nearest ones. On the scale that we had fixed beforehand, from the highest peaks of ZnO and MgO, r²SCAN's with a whole hole were 1.0 eV off on average, or 30% of the peaks' spacing, which misses our bar of 15%. That matched different peaks of MgO, so after seeing the spectra we set the scale here on ZnO alone. On it the miss is 0.5 eV (15%) with a whole hole in either functional, which is no fresh test. Half a hole does as well on the oxides, but gives no separate first peak in the hydroxide. The heights weren't checked, and we found no measured spectrum of a film like these or of a defect.", "series": "O K edges: oxygen vacancies in amorphous In–Ga–Zn oxide (In:Ga:Zn = 4:2:3)", "cell": {"name": "cell 6, site 86", "atoms_with_no_defect": "In32 Ga16 Zn24 O96", "side_Å": 13.03, "film's_density_g/cm³": 6.04}, "charge": "0", "metals_about_the_vacant_site_in_the_perfect_film": "InGaZn", "atoms_within_4_Å_of_the_defect_or_described_below,_by_their_numbers_in_this_cell,_xyz_in_Å": "the vacant site: 0.00 0.00 0.00; Ga 47: -1.04 -1.21 -0.56; Zn 53: -0.72 1.29 -1.23; In 9: 0.75 0.30 2.31; O 85: -1.34 -0.13 2.52; O 157: -2.14 2.05 0.19; Zn 62: 1.79 2.35 0.33; O 76: -2.81 -1.06 0.45; O 126: -0.97 -2.88 0.42; O 146: 1.72 -1.67 2.03; O 137: 0.45 2.98 -0.98; O 159: 0.37 1.06 -2.97; O 100: 2.69 0.81 1.52; O 123: 0.62 2.49 1.90; O 120: 2.98 -1.35 -0.66; O 144: -1.88 -1.86 -2.13; Zn 58: -1.89 -2.07 2.07; O 141: -2.36 1.19 -2.28; In 25: -3.16 0.75 1.41; Ga 37: 3.23 -1.01 1.14; Zn 61: -1.07 3.27 1.18; O 81: 3.01 1.93 -1.09; Zn 64: 3.42 0.12 -1.76; In 18: 0.74 -3.56 1.43", "about_this_form": ["In r²SCAN this form's highest filled level lies 0.3 to 0.7 eV under the conduction edge. "], "O": "atom 126", "is": "the most changed O within 4 Å", "neighbours_(and_how_many_O_each_metal_has)": "Ga at 1.93 Å (3 O), Zn at 2.06 Å (5 O), In at 2.11 Å (6 O), In at 2.30 Å (6 O)", "from_the_defect_Å": 3.07, "in_the_perfect_film": "Ga at 1.87 Å (4 O), Zn at 2.07 Å (5 O), In at 2.12 Å (6 O), In at 2.30 Å (6 O)", "moved_from_there_Å": 0.1, "initial-state_shift_in_r²SCAN_eV": -0.07, "of_which_the_change_from_the_perfect_film_eV": -0.26, "absorption_in_the_perfect_film": {"cross-section_in_Mb_at_every_0.5_eV_from_528_eV": {"r²SCAN, whole hole": "0.00 0.00 0.00 0.00 0.00 0.00 0.01 0.05 0.14 0.32 0.57 0.82 1.02 1.06 0.91 0.81 0.85 0.83 0.82 0.87 0.89 0.86 0.77 0.69 0.59 0.50 0.46 0.41 0.37 0.36 0.33 0.32 0.32 0.33 0.35 0.36 0.33 0.31 0.30 0.29 0.30", "r²SCAN, half a hole": "0.00 0.00 0.00 0.00 0.00 0.02 0.04 0.10 0.19 0.32 0.48 0.70 0.94 1.02 0.90 0.87 0.92 0.97 1.03 1.04 1.04 1.01 0.99 0.96 0.82 0.71 0.61 0.54 0.49 0.44 0.42 0.41 0.41 0.43 0.43 0.40 0.37 0.35 0.33 0.33 0.35", "LAK, whole hole": "0.00 0.00 0.00 0.00 0.00 0.00 0.02 0.06 0.16 0.35 0.58 0.81 1.00 1.02 0.85 0.78 0.83 0.77 0.79 0.86 0.86 0.80 0.73 0.67 0.58 0.50 0.46 0.40 0.36 0.34 0.31 0.32 0.32 0.32 0.35 0.35 0.32 0.30 0.29 0.29 0.30"}, "peaks_in_eV_(and_Mb)": {"r²SCAN, whole hole": "534.3 (1.08), 536.1 (0.86), 538.0 (0.89), 545.3 (0.36)", "r²SCAN, half a hole": "534.4 (1.02), 537.9 (1.04), 544.8 (0.44)", "LAK, whole hole": "534.3 (1.04), 536.0 (0.83), 537.7 (0.87), 545.2 (0.35)"}, "edge_eV": {"r²SCAN, whole hole": 532.33, "r²SCAN, half a hole": 532.23, "LAK, whole hole": 532.26}, "mean_energy_eV": {"r²SCAN, whole hole": 538.5, "r²SCAN, half a hole": 538.8, "LAK, whole hole": 538.48}}, "absorption_with_the_defect": {"cross-section_in_Mb_at_every_0.5_eV_from_528_eV": {"r²SCAN, whole hole": "0.00 0.00 0.00 0.00 0.01 0.04 0.08 0.13 0.24 0.44 0.74 1.00 0.99 0.80 0.69 0.65 0.60 0.62 0.74 0.85 0.92 0.90 0.81 0.72 0.61 0.51 0.44 0.42 0.44 0.43 0.40 0.38 0.37 0.37 0.38 0.36 0.33 0.32 0.31 0.32 0.32", "r²SCAN, half a hole": "0.00 0.00 0.00 0.02 0.05 0.08 0.11 0.18 0.28 0.47 0.79 1.03 1.00 0.85 0.76 0.69 0.67 0.72 0.84 0.96 1.02 1.02 1.02 0.94 0.78 0.64 0.58 0.58 0.57 0.52 0.50 0.48 0.47 0.47 0.44 0.40 0.37 0.36 0.36 0.36 0.37", "LAK, whole hole": "0.00 0.00 0.00 0.00 0.01 0.04 0.08 0.14 0.26 0.45 0.74 0.97 0.95 0.76 0.67 0.64 0.58 0.60 0.72 0.82 0.88 0.86 0.77 0.69 0.60 0.49 0.43 0.42 0.42 0.40 0.38 0.37 0.36 0.36 0.37 0.35 0.32 0.31 0.31 0.31 0.32"}, "peaks_in_eV_(and_Mb)": {"r²SCAN, whole hole": "533.7 (1.03), 538.2 (0.92)", "r²SCAN, half a hole": "533.7 (1.05), 538.8 (1.03)", "LAK, whole hole": "533.7 (1.00), 538.1 (0.88)"}, "edge_eV": {"r²SCAN, whole hole": 532.02, "r²SCAN, half a hole": 531.87, "LAK, whole hole": 531.97}, "mean_energy_eV": {"r²SCAN, whole hole": 538.57, "r²SCAN, half a hole": 538.73, "LAK, whole hole": 538.55}}, "change_from_the_perfect_film_eV": {"edge": {"r²SCAN, whole hole": -0.31, "r²SCAN, half a hole": -0.36, "LAK, whole hole": -0.29}, "mean energy": {"r²SCAN, whole hole": 0.07, "r²SCAN, half a hole": -0.07, "LAK, whole hole": 0.07}}, "run_times": ["r²SCAN ground state, with core levels and field gradients, in VASP, 2 runs (167 to 168 atoms): 496 to 681 s each on 16 vCPUs (AMD EPYC, Intel Xeon).", "r²SCAN single point with a core hole, and its absorption at that density, in VASP, 2 runs (167 to 168 atoms): 2,129 to 2,398 s each on 16 vCPUs (Intel Xeon).", "r²SCAN single point with half a core hole, and its absorption at that density, in VASP, 2 runs (167 to 168 atoms): 2,548 to 3,856 s each on 16 vCPUs (AMD EPYC).", "LAK single point with a core hole, and its absorption at that density, in VASP, 2 runs (167 to 168 atoms): 2,565 to 2,872 s each on 16 vCPUs (AMD EPYC).", "LAK ground state, with core levels and field gradients, in VASP, 2 runs (167 to 168 atoms): 709 to 880 s each on 16 vCPUs (AMD EPYC, Intel Xeon)."]}